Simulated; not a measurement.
{"formula": "Rb2LiDyBr6", "space_group": "Fm-3m", "property": "surface energy and band edges", "of": {"face": "(1 1 0)", "termination": "half a plane of Br, with Rb2LiDyBr2 at 1.95 Å beneath it as cut"}, "method": {"name": "r²SCAN+rVV10 on a slab, with HSE06 for the band edges that are marked so", "program": "our DFT code", "known_error": "In our tests on ten faces, ionisation energies were on average 0.4 eV off in HSE06 and 0.8 in r²SCAN, and up to 1.1 and 1.7 too low (MgO), and seven faces' affinities 0.3 and 0.4 eV off on average, and up to 0.9 and 1.2; the surface energy is untested."}, "notes": ["The band edges are the crystal's own, and leave out the face's states in the gap.", "The cut leaves half of one plane on each side, and a face that ends in a whole plane can have very different values.", "The cut breaks 14.4 Rb–Br (3.84 Å) and 4.8 Li–Br (2.67 Å) bonds per nm², for the two new faces together.", "The band edges leave out the 4f levels of Dy, which may really lie in the gap and set the ionisation energy or the affinity.", "The slab is bare and stoichiometric. A learned potential (PET-OMat) chose its cut and starting positions, from which r²SCAN+rVV10 relaxed it, with its middle held. A reconstruction may have been missed.", "The remaining notes are on the crystal's structure and ground state.", "Dy is calculated as trivalent, with its 4f electrons held in the core, so their moment and levels are left out. Its PAW file is pslibrary's, regenerated with an added f projector that was set by agreement with VASP.", "The gap in r²SCAN+rVV10 is usually too narrow, but the 4f levels that are left out, above all Pr's and Tb's, can really lie inside a wide gap, and make the real one narrower still."], "values": {"surface_energy_J_per_m2": 0.25, "ionisation_energy_eV": 7.29, "electron_affinity_eV": 2.65, "ionisation_energy_hse06_eV": 7.76, "electron_affinity_hse06_eV": 2.39, "gap_at_face_eV": 4.21, "filled_surface_states_above_valence_top_eV": 0.43, "tensile_surface_stress_averaged_over_directions_N_per_m": 0.0, "outer_atoms_move_out_from_slab_middle_A": {"Br": -0.06}}, "structure": {"cell": {"a": 10.848}, "sites": [["Rb", "8c", 0.25, 0.25, 0.25], ["Li", "4a", 0, 0, 0], ["Dy", "4b", 0.5, 0.5, 0.5], ["Br", "24e", 0.246, 0, 0]], "relaxed_in": "r²SCAN+rVV10", "starting_structure": "a measured one from the Crystallography Open Database", "slab": {"atoms": 50, "thickness_A": 19.2, "surface_cell": {"a": 7.67, "b": 10.85, "gamma": 90.0}}}, "ground_state": {"method": "r²SCAN+rVV10", "program": "our DFT code", "energy_above_hull_meV_per_atom": 11, "magnetic_order_without_4f_moments": "none"}, "notes_on_the_results": {"notes": ["The remaining notes are on the crystal's structure and ground state.", "The crystal's relaxation began in space group I4/mmm with 10 atoms in the primitive cell, and ended within 0.03 Å of the higher symmetry of space group Fm-3m."]}, "run_times": {"this_property": ["The learned potential PET-OMat, first guess at the structure, which DFT may not use (10 atoms): 6 s on 4 vCPUs (AMD EPYC).", "The learned potential PET-OMat, screening and relaxations of candidate slabs, 3 runs (at most 128 atoms): from 61 s (1 face) to 6.1 min (8 faces) on 16 vCPUs (AMD EPYC), summing to 8.3 min.", "Our DFT code, r²SCAN+rVV10 relaxation in a fixed cell, 6 runs (cell with vacuum): from 20 s (30 atoms, 9 k-points, 5 steps) to 50 s (60 atoms, 6 k-points, 8 steps) on 16 vCPUs (AMD EPYC), summing to 3.3 min.", "Our DFT code, r²SCAN+rVV10 single point, 6 runs (cell with vacuum): from 13 s (30 atoms, 9 k-points) to 23 s (60 atoms, 6 k-points) on 16 vCPUs (AMD EPYC), summing to 1.7 min.", "Our DFT code, r²SCAN+rVV10 single point, 5 runs: from 7 s (10 atoms, 42 k-points) to 39 s (30 atoms, 4 k-points, cell with vacuum) on 4 vCPUs, summing to 1.9 min.", "Our DFT code, r²SCAN+rVV10 single point with band energies, 3 runs (cell with vacuum): from 36 s (40 atoms, 9 k-points, bands at 16 k-points) to 62 s (50 atoms, 6 k-points, bands at 14 k-points) on 16 vCPUs (AMD EPYC), summing to 2.5 min.", "Our DFT code, r²SCAN+rVV10 single point with band energies, 2 runs (10 atoms, bands at 1 k-point): 7 s (3×3×3 k-mesh) and 8 s (16 k-points) on 4 vCPUs (AMD EPYC).", "Our DFT code, HSE06 single point, 3 runs: from 14 s (10 atoms, 16 k-points) to 6.2 min (30 atoms, 4 k-points, cell with vacuum) on 16 vCPUs (AMD EPYC), summing to 13 min.", "Together these used 7.8 vCPU-hours.", "These runs were for 3 cuts of its faces together."]}}